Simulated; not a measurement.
{"material": "LaIn", "space_group": "Pm-3m (221)", "method": "Plane-wave PAW DFT in our DFT code, on a perfect, fully ordered crystal, which may really be disordered, or stable only at another pressure or temperature. The main method, r²SCAN, relaxed it at 0 K within its space group, and searched its primitive cell for a lower electronic or magnetic state. Its Fermi surface is in r²SCAN, PBEsol, LAK (the meta-GGA of Lebeda, Aschebrock and Kümmel), HSE06 and r²SCAN with spin–orbit coupling, all from that structure and any moments, with no further search. Spin–orbit coupling is left out unless it's named. The interpolated bands were cut into sheets at a row of energies, for a thermal mean at 295 K, and Chambers's formula was summed over the electrons' semiclassical orbits on them, without magnetic breakdown. Except in any section on phonons, the scattering isn't calculated. Every state is assumed to have either the same mean free path λ or the same relaxation time, whose size then cancels from the weak-field Hall coefficient.", "definitions": "The Hall tensor R is that of E = (R B) × J, and is negative for electrons. Its mean is a third of its trace. The Hall density is 1/|eR|, from that mean, and counts the carriers only for a single round pocket. ρλ is the resistivity times an equal path, and its mean is that of the mean conductivity. The Hall mobility is the size of the mean R over the mean resistivity, so in an anisotropic metal it mixes directions. It's left out where the anisotropy is extreme, or puts it above the mobility for every choice of axes. The ballistic conductance is per area of the named plane. x lies along a, y in the plane of a and b, and z at right angles to both.", "tests": "Our tests, as shares of a Hall tensor's largest component (or of 0.5e-10 m³/C, if that is more), for assumed scattering: in the main method, finer meshes and sheets moved about 4,000 metals' tensors at 0 K by a median 0.3%, about one in 100 by over 10%, and the worst by 56%. Our own sum over the triangles stands in for the orbits where the usual sheets failed, where ρλ differs over tenfold between directions, or where the tensors at 0 and 295 K lie very far apart. In PBEsol, VASP with BoltzTraP2 repeated 131 cells of up to 8 atoms within a median 2.5% for equal paths and 5% for equal times, though a tenth were over about 20% off, and the worst 73%. The finer settings moved the mean transverse magnetoresistance at 100 T nm by a median 0.3% of itself and up to 20%, where it's over 0.001%. HSE06's k-mesh is twice as coarse as the others', and neither it nor the phonons' meshes were tested.", "lab_check": "Our Hall coefficients missed their lab check, which was fixed beforehand for equal paths. In 15 nonmagnetic compounds at room temperature, two of them silicides and none an aluminide, the main method's differed from the measured ones by a median 59%, with one sign wrong, and 5 of 14 elements' signs were wrong too. For equal times the compounds' differed by 57%, with no sign wrong. With the phonons' own scattering they differed by 39%, with no sign wrong, in the 14 that gave a value. Most of the measurements are of films or were read off figures, and three doubtful ones were left out. Other studies of three of our worst misses, which we looked for only afterwards, differ from those used by up to tenfold and lie nearer to ours, so these figures may overstate our errors up to twofold.", "series": ["Crystals in Pm-3m with 1 In and 1 X in the primitive cell: Hall coefficients", "Crystals in Pm-3m with 1 La and 1 X in the primitive cell: Hall coefficients"], "doubts": ["Some of these results are doubtful; see the notes after them."], "with_the_phonons'_scattering": {"method": "The linearised Boltzmann equation was solved at 295 K, at each functional's own 0 K lattice and without spin–orbit coupling, with harmonic phonons and their couplings from density-functional perturbation theory. It leaves out thermal expansion, anharmonicity, defects and all other scattering. The mean free path is ρλ over the resistivity, averaged over three axes.", "by_method": {"r²SCAN": {"Hall_coefficient_1e-10_m3_C": -8.81, "resistivity_uohm_cm": 50.4, "mean_free_path_nm": 6.4, "Hall_mobility_cm2_V_s": 17.0, "cell_lengths_A": [3.958, 3.958, 3.958]}, "RPBE": {"Hall_coefficient_1e-10_m3_C": -11.0, "resistivity_uohm_cm": 40.1, "mean_free_path_nm": 7.46, "Hall_mobility_cm2_V_s": 27.0, "cell_lengths_A": [4.008, 4.008, 4.008]}}, "no_result": {"PBEsol": "Its harmonic phonons have imaginary modes, of up to 1.3i meV, beside which the scattering has no converged value."}, "the_resistivity's_lab_check": "This method missed its lab check. At room temperature the main method differed from the measured phonon-limited resistivities of 10 compounds by a factor of 1.6 on average (7 too low). Studies of one compound can differ by 70%. It differed from 16 less certain values, most of which include defects' resistance, by a factor of 1.9 on average (15 too low)."}, "Hall_coefficient_at_295_K_for_assumed_scattering_1e-10_m3_C": {"r²SCAN": {"equal_mean_free_paths": 4.33, "equal_relaxation_times": -11.6}, "PBEsol": {"equal_mean_free_paths": 0.817, "equal_relaxation_times": -12.9}, "LAK": {"equal_mean_free_paths": 6.22, "equal_relaxation_times": -12.3}, "HSE06": {"equal_mean_free_paths": 5.82, "equal_relaxation_times": -12.6}, "r²SCAN with spin–orbit coupling": {"equal_mean_free_paths": 4.55, "equal_relaxation_times": -11.9}}, "its_mean_for_equal_paths": {"sign": "All 5 methods with a value have it positive, though they share that assumption.", "range_across_methods_1e-10_m3_C": 5.4, "as_percent_of_their_mean_size": 120.0, "equal_times_give_the_opposite_sign_in": ["r²SCAN", "PBEsol", "LAK", "HSE06", "r²SCAN with spin–orbit coupling"]}, "by_band_in_r²SCAN_for_equal_paths": {"about": "The bands near the Fermi level, upwards in energy, but for those with next to no part. Two that a screw axis sticks together on a face of the zone count as one.", "bands": [{"percent_of_the_conductivity": 59.6, "part_of_the_mean_Hall_coefficient_1e-10_m3_C": 10.8}, {"percent_of_the_conductivity": 40.4, "part_of_the_mean_Hall_coefficient_1e-10_m3_C": -6.48}]}, "magnetoresistance": {"about": "The rise of the resistivity in a field, in % and to no finer than 0.001, for equal paths. It depends only on the field times the path. A mean is over fields and currents along x, y and z. These values have no lab check.", "transverse_mean": {"r²SCAN": {"100 T nm": 0.58, "1000 T nm": 28.0}, "PBEsol": {"100 T nm": 1.1, "1000 T nm": 36.0}, "LAK": {"100 T nm": 0.41, "1000 T nm": 27.0}, "HSE06": {"100 T nm": 0.48, "1000 T nm": 28.0}, "r²SCAN with spin–orbit coupling": {"100 T nm": 0.56, "1000 T nm": 27.0}}, "longitudinal_mean": {"r²SCAN": {"100 T nm": 0.13, "1000 T nm": 3.2}, "PBEsol": {"100 T nm": 0.35, "1000 T nm": 8.6}, "LAK": {"100 T nm": 0.085, "1000 T nm": 2.6}, "HSE06": {"100 T nm": 0.11, "1000 T nm": 3.1}, "r²SCAN with spin–orbit coupling": {"100 T nm": 0.13, "1000 T nm": 3.1}}}, "Fermi_surface": {"r²SCAN": {"rho_lambda_1e-16_ohm_m2": 32.3, "mean_speed_1e5_m_s": 6.66, "ballistic_conductance_1e15_S_m2": {"(001)": 0.228, "(110)": 0.233, "(111)": 0.228}}, "PBEsol": {"rho_lambda_1e-16_ohm_m2": 29.6, "mean_speed_1e5_m_s": 5.8, "ballistic_conductance_1e15_S_m2": {"(001)": 0.251, "(110)": 0.254, "(111)": 0.249}}, "LAK": {"rho_lambda_1e-16_ohm_m2": 34.6, "mean_speed_1e5_m_s": 7.03, "ballistic_conductance_1e15_S_m2": {"(001)": 0.213, "(110)": 0.217, "(111)": 0.213}}, "HSE06": {"rho_lambda_1e-16_ohm_m2": 35.1, "mean_speed_1e5_m_s": 7.89, "ballistic_conductance_1e15_S_m2": {"(001)": 0.209, "(110)": 0.213, "(111)": 0.211}}, "r²SCAN with spin–orbit coupling": {"rho_lambda_1e-16_ohm_m2": 32.5, "mean_speed_1e5_m_s": 6.64, "ballistic_conductance_1e15_S_m2": {"(001)": 0.226, "(110)": 0.231, "(111)": 0.226}}}, "at_0_K": {"Hall_coefficient_1e-10_m3_C": {"r²SCAN": {"equal_mean_free_paths": 5.98, "equal_relaxation_times": -11.4}}, "largest_change_of_a_component_with_finer_meshes_and_sheets_in_r²SCAN": {"equal_mean_free_paths": {"1e-10_m3_C": 0.009, "percent_of_the_largest_component": 0.1}, "equal_relaxation_times": {"1e-10_m3_C": 0.009, "percent_of_the_largest_component": 0.1}}}, "copper_calculated_likewise": {"Hall_coefficient_at_295_K_1e-10_m3_C": {"with_the_phonons'_scattering": {"r²SCAN": -0.399, "PBEsol": -0.389, "RPBE": -0.477}, "equal_mean_free_paths": {"r²SCAN": -0.357, "PBEsol": -0.358, "LAK": -0.35, "HSE06": -0.375}, "equal_relaxation_times": {"r²SCAN": -0.452, "PBEsol": -0.453, "LAK": -0.444, "HSE06": -0.472}}, "transverse_magnetoresistance_at_100_T_nm_percent": {"r²SCAN": 0.027, "PBEsol": 0.027, "LAK": 0.027, "HSE06": 0.028}}, "structure_in_r²SCAN": {"conventional_cell": {"lengths_A": [3.9579, 3.9579, 3.9579], "angles_deg": [90.0, 90.0, 90.0]}, "primitive_vectors_A": [[3.9579, 0.0, 0.0], [0.0, 3.9579, 0.0], [0.0, 0.0, 3.9579]], "fractional_sites": [["La", 0.0, 0.0, 0.0], ["In", 0.5, 0.5, 0.5]]}, "notes_on_the_results": {"doubts": ["Its lattice has imaginary harmonic phonons at 295 K in PBEsol, of up to 1.3i meV. Whether the real crystal keeps this structure wasn't calculated. In PBEsol the program warned that its phonons hadn't converged with their meshes.", "The mean Hall coefficient's sign depends on the scattering: r²SCAN's for equal paths is the opposite of that for equal times and the phonons' own scattering in r²SCAN and RPBE, and so may be wrong."]}, "run_times": ["r²SCAN relaxation of the crystal, with a search for lower electronic states, in our DFT code (2 atoms): 17 s on 32 vCPUs (Intel Xeon).", "r²SCAN Fermi sheets at 295 K, with their orbits in a magnetic field, in our DFT code (2 atoms): 30 s on 16 vCPUs (Intel Xeon).", "r²SCAN Fermi sheets at 0 K, with their orbits in a magnetic field, in our DFT code, 2 runs (2 atoms): 6 to 10 s each on 16 vCPUs (AMD EPYC 9755, Intel Xeon).", "PBEsol Fermi sheets at 295 K, with their orbits in a magnetic field, in our DFT code (2 atoms): 23 s on 16 vCPUs (AMD EPYC).", "LAK Fermi sheets at 295 K, with their orbits in a magnetic field, in our DFT code (2 atoms): 12 s on 16 vCPUs (AMD EPYC).", "HSE06 Fermi sheets at 295 K, with their orbits in a magnetic field, in our DFT code (2 atoms): 24 s on 16 vCPUs (AMD EPYC 9755).", "r²SCAN with spin–orbit coupling Fermi sheets at 295 K, with their orbits in a magnetic field, in our DFT code (2 atoms): 23 s on 16 vCPUs (Intel Xeon).", "r²SCAN phonons and their Hall coefficient, in our DFT code (2 atoms): 260 s on 32 vCPUs (AMD EPYC).", "PBEsol relaxation of the crystal, with a search for lower electronic states, in our DFT code (2 atoms): 13 s on 32 vCPUs (AMD EPYC).", "PBEsol phonons and their Hall coefficient, in our DFT code (2 atoms): 222 s on 32 vCPUs (AMD EPYC).", "RPBE relaxation of the crystal, with a search for lower electronic states, in our DFT code (2 atoms): 9 s on 32 vCPUs (AMD EPYC).", "RPBE phonons and their Hall coefficient, in our DFT code (2 atoms): 85 s on 32 vCPUs (AMD EPYC)."]}